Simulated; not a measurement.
{"formula": "Ca2Pt4ZnAl3", "space_group": "P-4m2", "property": "relaxed structure and formation energy", "method": {"name": "r²SCAN", "program": "our DFT code", "known_error": "On alloys and other crystals with few anions or none in our tests, it missed measured formation enthalpies by 0.05 eV per atom and volumes by 1.5% on average. Its competing phases and elements may have used any of our builds. Put on one zero, their energies agreed within 0.13 meV per atom in nine of ten, but about one magnetic run in fifty ended in another state."}, "notes": ["A learned potential took the relaxation's first steps, and DFT finished it. No distortion of lower symmetry was looked for, except any that an order of spins or orbitals brings, so the crystal may be unstable against one.", "The values with spin–orbit coupling rest on a further run, with no atom moved. All the others leave it out. In our tests on six compounds, our DFT code and VASP differed by 0.01 eV per atom on average in the coupling's effect on the formation energy.", "The hull is built from a list of measured and predicted phases of these elements, in the same method. Most of those were relaxed by a learned potential and then loosely by DFT, which in a few left the potential's cell as it was.", "In our tests the cohesive energies of 22 transition metals missed by 0.4 eV per atom on average, and a compound carries its elements' errors in proportion.", "The states at the Fermi level are averaged over about 0.1 eV.", "A label such as Pt1 counts that element's sites, in the structure's order.", "The formation energy is relative to fcc Ca, fcc Pt, hcp Zn and fcc Al.", "Our list of phases has no other structure of this formula, so none was compared."], "structure": {"cell": {"a": 4.145, "c": 10.722}, "sites": [["Ca", "2g", 0, 0.5, 0.2544], ["Pt", "1a", 0, 0, 0], ["Pt", "1b", 0.5, 0.5, 0], ["Pt", "2g", 0, 0.5, 0.6394], ["Zn", "1c", 0.5, 0.5, 0.5], ["Al", "1d", 0, 0, 0.5], ["Al", "2g", 0, 0.5, 0.8698]], "relaxed_in": "r²SCAN", "before_relaxation": {"source": "a calculated one from the Alexandria database", "space_group": "P-4m2", "cell": {"a": 4.315, "c": 10.23}, "sites": [["Ca", "2g", 0, 0.5, 0.2474], ["Pt", "1a", 0, 0, 0], ["Pt", "1b", 0.5, 0.5, 0], ["Pt", "2g", 0, 0.5, 0.6355], ["Zn", "1c", 0.5, 0.5, 0.5], ["Al", "1d", 0, 0, 0.5], ["Al", "2g", 0, 0.5, 0.8755]]}}, "values": {"formation_energy_eV_per_atom": -1.029, "energy_above_hull_meV_per_atom": 7, "cohesive_energy_eV_per_atom": 4.94, "band_gap_eV": 0.0, "states_at_fermi_level_per_eV_per_atom": 0.36, "unenhanced_sommerfeld_coefficient_mJ_per_K2_per_mol_of_atoms": 0.86, "density_g_per_cm3": 9.07, "volume_Å3_per_atom": 18.42, "magnetic_order": "none", "formation_energy_with_spin_orbit_eV_per_atom": -1.007, "band_gap_with_spin_orbit_eV": 0.0, "states_at_fermi_level_with_spin_orbit_per_eV_per_atom": 0.35, "dimensions_of_bonding": 3, "is_polar": false, "nearest_neighbours_Å": {"Pt–Al": 2.47, "Pt–Zn": 2.56, "Ca–Pt": 3.14}, "neighbours": {"Ca": "8 Pt (4 at 3.14 and 4 at 3.43 Å), 6 Al (4 at 3.22 and 2 at 3.35 Å) and 2 Zn at 3.35 Å", "Pt1 and Pt2": "4 Al at 2.50 Å, 4 Pt at 2.93 Å and 4 Ca at 3.43 Å [distorted cuboctahedron]", "Pt3": "3 Al (1 at 2.47 and 2 at 2.56 Å), 2 Zn at 2.56 Å and 4 Ca at 3.14 Å", "Zn": "4 Pt at 2.56 Å, 4 Al at 2.93 Å and 4 Ca at 3.35 Å [distorted cuboctahedron]", "Al1": "4 Pt at 2.56 Å, 4 Zn at 2.93 Å and 4 Ca at 3.35 Å [distorted cuboctahedron]", "Al2": "5 Pt (1 at 2.47 and 4 at 2.50 Å) and 4 Ca at 3.22 Å"}, "lowest_mixture_of_other_formulas": [{"formula": "CaPt2Al2", "space_group": "I4/mmm", "share_of_atoms": 0.667, "formation_energy_eV_per_atom": -1.108, "structure_is_from": "OQMD"}, {"formula": "CaPt2Zn3", "space_group": "P6/mmm", "share_of_atoms": 0.2, "formation_energy_eV_per_atom": -0.729, "structure_is_by_analogy": true}, {"formula": "CaPt2Al", "space_group": "R-3m", "share_of_atoms": 0.133, "formation_energy_eV_per_atom": -1.134, "structure_is_from": "our own calculations"}], "energy_above_that_mixture_meV_per_atom": 7}, "notes_on_the_results": {"notes": ["No lower state came from starting with parallel spins. The first, coarse run had moments, which died in the relaxation."]}, "run_times": {"relaxation_and_ground_state": ["The learned potential PET-MAD, first guess at the structure, which DFT may not use (10 atoms): 14 s on 4 vCPUs (AMD EPYC).", "Our DFT code, r²SCAN single point, 5 runs (10 atoms): from 13 s (196 k-points, light settings) to 28 s (196 k-points, spin-polarised, light settings) on 4 vCPUs (AMD EPYC), summing to 1.8 min.", "Our DFT code, r²SCAN relaxation, 3 runs (10 atoms): from 13 s (486 k-points, 5 steps) to 19 s (196 k-points, spin-polarised, 7 steps) on 16 vCPUs (AMD EPYC), summing to 48 s.", "Our DFT code, r²SCAN single point with band energies (10 atoms, 256 k-points, bands at 126 k-points): 15 s on 16 vCPUs (AMD EPYC).", "Our DFT code, r²SCAN single point with density of states (10 atoms, 147 k-points, 1,176-point k-mesh for the density of states): 20 s on 4 vCPUs (AMD EPYC).", "Our DFT code, r²SCAN+SOC single point with density of states (10 atoms, 147 k-points, 1,176-point k-mesh for the density of states): 38 s on 16 vCPUs (AMD EPYC).", "Together these used 36 vCPU-minutes."]}}